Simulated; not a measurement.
{"formula": "Rb2VI4Cl2", "space_group": "C2/m", "property": "relaxed structure and formation energy", "method": {"name": "r²SCAN+U+rVV10 (U = 1 eV on V)", "program": "dft", "known_error": "On oxides and halides with a U in our tests, it missed measured formation enthalpies by 0.03 eV per atom and volumes by 2% on average. Its competing phases and elements may have used any of our builds. Put on one zero, their energies agreed within 0.13 meV per atom in nine of ten, but about one magnetic run in fifty ended in another state."}, "notes": ["A learned potential took the relaxation's first steps, and DFT finished it. No distortion of lower symmetry was looked for, except any that an order of spins or orbitals brings, so the crystal may be unstable against one.", "The values with spin–orbit coupling rest on a further run, with no atom moved and the spins started along c. All the others leave it out.", "The hull is built from a list of measured and predicted phases of these elements, in the same method. Most of those were relaxed by a learned potential and then loosely by DFT, which in a few left the potential's cell as it was.", "The energies of the metals with a U, and of O₂, F₂ and Cl₂, each have a shift that is fitted to measured formation enthalpies.", "The formation energy is relative to bcc Rb, V's fitted energy, solid I₂ and Cl₂'s fitted energy.", "Our list of phases has no other structure of this formula, so none was compared.", "Its gap is called direct or indirect in the zone of the magnetic cell, which is twice as large as the crystal's primitive cell and folds its bands.", "In our tests on five chlorides and bromides, the gap in r²SCAN with a U was up to 1.5 eV too narrow.", "r²SCAN+U+rVV10 can choose the wrong magnetic order, or give one to a crystal that really has none.", "A U can give moments to a compound with one d electron that really has none, as it does the metal SrVO₃, and VO₂, whose ions really pair."], "caution": "Some of these results are doubtful; see the notes after them.", "values": {"formation_energy_eV_per_atom": -1.247, "energy_above_hull_meV_per_atom": 82, "band_gap_eV": 0.31, "gap_is_direct": true, "least_direct_gap_eV": 0.31, "density_g_per_cm3": 4.21, "volume_Å3_per_atom": 35.05, "magnetic_order": "antiferromagnetic", "kind_of_order_is_decided_in_this_method": false, "net_moment_μB_per_formula_unit": 0.0, "formation_energy_with_spin_orbit_eV_per_atom": -1.24, "band_gap_with_spin_orbit_eV": 0.27, "dimensions_of_bonding": 3, "is_polar": false, "nearest_neighbours_Å": {"V–Cl": 2.24, "V–I": 2.77, "Rb–Cl": 3.52}, "neighbours": {"Rb": "3 Cl (1 at 3.52 and 2 at 4.04 Å) and 8 I (2 at 3.75, 4 at 3.76 and 2 at 3.77 Å) [1 more Cl at 4.58 Å]", "V": "2 Cl at 2.24 Å (180° apart) and 4 I at 2.77 Å [VCl₂I₄ octahedron]", "I": "1 V at 2.77 Å and 4 Rb (1 at 3.75, 2 at 3.76 and 1 at 3.77 Å)", "Cl": "1 V at 2.24 Å and 3 Rb (1 at 3.52 and 2 at 4.04 Å)"}, "lowest_mixture_of_other_formulas": [{"formula": "RbI3", "space_group": "Pnma", "share_of_atoms": 0.444, "formation_energy_eV_per_atom": -0.905, "structure_is_from": "the Materials Project"}, {"formula": "RbVCl3", "space_group": "P6_3/mmc", "share_of_atoms": 0.37, "formation_energy_eV_per_atom": -1.929, "structure_is_from": "the Materials Project"}, {"formula": "VI2", "space_group": "P-3m1", "share_of_atoms": 0.111, "formation_energy_eV_per_atom": -0.774, "structure_is_from": "the Materials Project"}, {"formula": "RbI", "space_group": "Fm-3m", "share_of_atoms": 0.074, "formation_energy_eV_per_atom": -1.71, "structure_is_from": "the Materials Project"}], "energy_above_that_mixture_meV_per_atom": 82}, "structure": {"cell": {"a": 12.638, "b": 8.073, "c": 8.094, "beta": 130.18}, "sites": [["Rb", "4i", 0.2493, 0, 0.7848], ["V", "2a", 0, 0, 0], ["I", "8j", 0.024, 0.2426, 0.2653], ["Cl", "4i", 0.2308, 0, 0.2001]], "relaxed_in": "r²SCAN+U+rVV10 (U = 1 eV on V)", "before_relaxation": {"source": "a calculated one, made by putting other elements into a structure from the Materials Project or the Crystallography Open Database and relaxing it with the learned potential PET-OMat", "space_group": "C2/m", "cell": {"a": 13.146, "b": 8.273, "c": 8.343, "beta": 128.46}, "sites": [["Rb", "4i", 0.2492, 0, 0.7777], ["V", "2a", 0, 0, 0], ["I", "8j", 0.0193, 0.2379, 0.2547], ["Cl", "4i", 0.2169, 0, 0.1853]]}}, "notes_on_the_results": {"notes": ["The magnetic order is undecided, since the lowest states are too close to rank with confidence. The spins lie 7.5 Å or more apart and hardly couple, so they would be paramagnetic at all but the lowest temperatures.", "Occupations of the d shells' natural orbitals, out of 1 for each spin, with U = 1 eV on V: V, majority 1.00, 0.48, 0.44, 0.23 × 2 and minority 0.38, 0.36, 0.15 × 2, 0.08.", "The electrons with a U may settle in several states, and this is the lowest that a search found in this cell.", "Spin–orbit coupling changes the gap by at most a third, and on average narrows the direct gaps by under a third of the least one, so the bands are taken not to be inverted by it."]}, "run_times": {"relaxation_and_ground_state": ["The learned potential PET-OMat, first guess at the structure, which DFT may not use (9 atoms): 10 s on 4 vCPUs (AMD EPYC).", "r²SCAN+U+rVV10 single point, 13 runs: from 14 s (9 atoms, 3×3×3 k-mesh, spin-polarised) to 87 s (9 atoms, 128 k-points, spin-polarised) on 4 vCPUs, summing to 7.0 min.", "r²SCAN+U+rVV10 single point, 7 runs (spin-polarised, light settings): from 6 s (18 atoms, 36 k-points) to 21 s (18 atoms, 32 k-points) on 16 vCPUs, summing to 88 s.", "r²SCAN+U+rVV10 search for the lowest filling of the orbitals, 2 runs (spin-polarised, light settings): 50 s (18 atoms, 4 k-points) and 2.7 min (9 atoms, 2×2×2 k-mesh) on 4 vCPUs.", "r²SCAN+U+rVV10 relaxation, 2 runs (9 atoms, spin-polarised): 4 s (5×5×5 k-mesh, 2 steps) and 7 s (60 k-points, 8 steps) on one H100 GPU.", "r²SCAN+U+rVV10 relaxation, 3 runs (spin-polarised, 2 steps): from 21 s to 53 s (both of those: 18 atoms, 64 k-points) on 16 vCPUs, summing to 97 s.", "r²SCAN+U+rVV10 single point with band energies (18 atoms, 64 k-points, bands at 144 k-points, spin-polarised): 5 s on one H100 GPU.", "r²SCAN+U+rVV10 single point with band energies, 2 runs (18 atoms, spin-polarised): 44 s (24 k-points, bands at 13 k-points) and 98 s (64 k-points, bands at 15 k-points) on 4 vCPUs.", "r²SCAN+U+rVV10+SOC single point with band energies, 2 runs (18 atoms, 24 k-points): 48 s (bands at 13 k-points) and 78 s (with a search for the band edges over many further k-points) on 16 vCPUs (Intel Xeon).", "Together these used 2.3 vCPU-hours and 16 s of an H100."]}}